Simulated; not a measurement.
{"formula": "In2SnBi2", "space_group": "C2/m", "property": "surface energy and work function", "of": {"face": "(1 1 3)", "termination": "SnBi, with In at 0.12 Å beneath it as cut"}, "method": {"name": "r²SCAN+rVV10 on a slab", "program": "dft", "known_error": "In our r²SCAN tests, work functions were 0.2 eV too low on average and up to 0.7 (37 faces of 16 crystals), and five elements' mean surface energies within 21% of measurement; compounds' are untested."}, "notes": ["The surface stress is rough: in our test on one face of a metal, it went from 0.8 to 1.9 N/m with the mesh and the thickness.", "The slab is bare and stoichiometric. A learned potential (PET-OMat) chose its cut and starting positions, from which r²SCAN+rVV10 relaxed it, with its middle held. A reconstruction may have been missed, and no other thickness was tried.", "The values leave out spin–orbit coupling."], "structure": {"cell": {"a": 9.781, "b": 5.609, "c": 11.042, "beta": 105.94}, "sites": [["In", "4i", 0.0465, 0, 0.1424], ["In", "4i", 0.1423, 0, 0.4241], ["Sn", "4i", 0.2359, 0, 0.7077], ["Bi", "4i", 0.3385, 0, 0.0148], ["Bi", "4i", 0.4455, 0, 0.3348]], "relaxed_in": "r²SCAN+rVV10", "starting_structure": "a calculated one from the Alexandria database", "slab": {"atoms": 40, "thickness_A": 10.7, "surface_cell": {"a": 5.64, "b": 19.29, "gamma": 90.3}}}, "values": {"surface_energy_J_per_m2": 0.46, "work_function_eV": 4.07, "tensile_surface_stress_averaged_over_directions_N_per_m": 0.6, "outer_atoms_move_out_from_slab_middle_A": {"Sn": -0.26, "Bi": -0.28}}, "ground_state": {"method": "r²SCAN+rVV10", "program": "dft", "energy_above_hull_meV_per_atom": 124, "magnetic_order": "none"}, "notes_on_the_results": {"notes": ["The cut breaks 7.4 In–Bi (3.39 to 3.69 Å), 3.7 Sn–Bi (3.26 to 3.28 Å), 2.8 Bi–Bi (3.27 to 3.40 Å), 2.8 In–In (2.99 to 3.02 Å) and 1.8 In–Sn (3.01 Å) bonds per nm², besides 5.5 In–Sn (3.51 to 3.63 Å) and 0.9 In–In (3.63 Å) contacts, for the two new faces together.", "Another cut of this face gives 0.49 J/m²."]}, "run_times": {"this_property": ["The learned potential PET-OMat, first guess at the structure, which DFT may not use (10 atoms): 10 s on 4 vCPUs (AMD EPYC).", "The learned potential PET-OMat, screening and relaxations of candidate slabs, 4 runs (at most 112 atoms): from 74 s (1 face) to 12 min (18 faces) on 16 vCPUs (AMD EPYC), summing to 16 min.", "r²SCAN+rVV10 relaxation in a fixed cell, 4 runs (40 atoms, cell with vacuum): from 85 s (14 k-points, 6 steps) to 2.5 min (16 k-points, 10 steps) on 16 vCPUs (AMD EPYC), summing to 7.6 min.", "r²SCAN+rVV10 single point, 5 runs: from 20 s (10 atoms, 720 k-points) to 99 s (40 atoms, 30 k-points, cell with vacuum) on 16 vCPUs (AMD EPYC), summing to 5.8 min.", "r²SCAN+rVV10 single point, 2 runs (10 atoms): 1.8 min (690 k-points) and 2.6 min (750 k-points) on 4 vCPUs (Intel Xeon 6975P-C).", "Together these used 8.2 vCPU-hours.", "These runs were for 4 cuts of its faces together."]}}